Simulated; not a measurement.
{"formula": "Rb6CaI8", "space_group": "R-3", "property": "refractive index and optical absorption", "method": {"name": "r²SCAN+rVV10 by independent particles, moved to HSE06's gap, without excitons, local fields, phonons or spin–orbit coupling", "program": "dft", "known_error": "In our tests on 54 crystals with direct gaps over 1.2 eV, it missed the refractive index measured below the gap by 3% on average, while Abbe numbers were about a quarter too high, and absorption near the edge was often only half the measured."}, "notes": ["If p, d or f levels of I form a band edge, spin–orbit coupling mixes them, which can shrink the spread between polarisations.", "The onsets rest on HSE06's gap, which is too narrow in such halides, and leave out excitons, which lower a real edge and so take back part of that error. In our tests on five, that gap lay from 1.5 eV under the measured edge of absorption to 0.3 above it.", "The remaining notes are on the crystal's structure and ground state.", "The gap of a halide in r²SCAN+rVV10 is typically 25 to 35% too narrow, by our tests.", "With spin–orbit coupling a gap in r²SCAN+rVV10 is usually too narrow, so it needn't be nearer the real one than the gap without."], "caution": "Some of these results are doubtful; see the notes after them.", "structure": {"cell": {"a": 10.614, "c": 21.148}, "sites": [["Rb", "18f", 0.0157, 0.4044, 0.9207], ["Ca", "3a", 0, 0, 0], ["I", "6c", 0, 0, 0.3425], ["I", "18f", 0.008, 0.2475, 0.0849]], "relaxed_in": "r²SCAN+rVV10", "starting_structure": "a calculated one from the Alexandria database"}, "values": {"refractive_index_at_long_wavelengths": 1.76, "electronic_permittivity": 3.11, "refractive_index_at_589_nm": 1.8, "refractive_index_at_589_nm_by_polarisation": {"across c": 1.81, "along c": 1.8}, "birefringence_at_long_wavelengths": 0.003, "birefringence_at_589_nm": 0.003, "abbe_number": 26, "onset_of_direct_absorption_at_1_per_μm_eV": 4.79, "onset_above_band_gap_eV": 0.05, "onset_of_direct_absorption_at_10_per_μm_eV": 5.39, "direct_absorption_at_589_nm_per_μm": 0, "efficiency_of_an_ideal_solar_cell_0.5_μm_thick_by_direct_absorption_percent": 0.0}, "ground_state": {"method": "r²SCAN+rVV10", "program": "dft", "energy_above_hull_meV_per_atom": 24, "magnetic_order": "none"}, "notes_on_the_results": {"notes": ["Every transition is moved up by 0.51 eV, which makes the least direct gap 4.76 eV, as in HSE06. The band gap in HSE06 is 4.74 eV, and without phonons nothing is absorbed between the two.", "The transition across r²SCAN+rVV10's least direct gap, at Γ, is allowed: its Kane energy 2|p|²/m is 3.92 eV, as a mean over polarisations (5.9 across c and 0.00 along c). That is summed over the 2 transitions within about 0.03 eV of the lowest.", "Some polarisation reaches 1 per μm at 4.77 eV, and at 5.00 eV all of them do, a spread of 0.23 eV. By axis, it is first reached at 4.77 eV across c and 5.00 eV along c.", "Up to 12 eV, the mean ε₂, smoothed by 0.1 eV, has a peak of 6.0 at 7.5 eV.", "Spin–orbit coupling, which is left out, narrows the least direct gap by 0.34 eV, and may move the onsets by as much."]}, "run_times": {"this_property": ["HSE06 single point with band energies (15 atoms, 9 k-points, bands at 4 k-points): 21 s on 16 vCPUs (AMD EPYC).", "r²SCAN+rVV10 single point with independent-particle optics (15 atoms, 3×3×3 k-mesh, 218 bands, k·p interpolation between the k-points): 2.1 min on 4 vCPUs (Intel Xeon).", "r²SCAN+rVV10 single point with independent-particle optics (15 atoms, 3×3×3 k-mesh, 1 k-point for the optics, 55 empty bands): 66 s on 4 vCPUs (Intel Xeon).", "Together these used 18 vCPU-minutes."]}}